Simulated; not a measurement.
{"formula": "Fe2Ni", "space_group": "P-3m1", "property": "relaxed structure and formation energy", "method": {"name": "r²SCAN", "program": "dft", "known_error": "On magnetic metals in our tests, it missed measured formation enthalpies by 0.08 eV per atom and volumes by 2% on average. Its competing phases and elements may have used any of our builds. Put on one zero, their energies agreed within 0.13 meV per atom in nine of ten, but about one magnetic run in fifty ended in another state."}, "notes": ["A learned potential took the relaxation's first steps, and DFT finished it. No distortion of lower symmetry was looked for, except any that an order of spins or orbitals brings, so the crystal may be unstable against one.", "The hull is built from a list of measured and predicted phases of these elements, in the same method. Most of those were relaxed by a learned potential and then loosely by DFT, which in a few left the potential's cell as it was.", "In our tests the cohesive energies of 22 transition metals missed by 0.4 eV per atom on average, and a compound carries its elements' errors in proportion.", "The states at the Fermi level are averaged over about 0.1 eV.", "The formation energy is relative to ferromagnetic bcc Fe and ferromagnetic fcc Ni.", "The relaxed crystal is itself among the listed phases, one from the Materials Project.", "r²SCAN puts the magnetic metals Cr, Fe and Co too low in energy beside many of their compounds, so one that has been made can seem unstable, most of all where that element is among its competing phases. In our tests, the formation energies of CoSb, Co₂P, Zr₂Co, HfCo₂, FeGe, FeSi and Cr₃Si lay about 0.1 to 0.2 eV per atom above measured ones, but those of Pt's alloys with Cr or Fe (CrPt₃, FePt, FePt₃ and Fe₃Pt) lay about as far below.", "r²SCAN can give a metal moments that are too large, or that the real one lacks, and can choose the wrong order."], "values": {"formation_energy_eV_per_atom": 0.024, "energy_above_hull_meV_per_atom": 103, "cohesive_energy_eV_per_atom": 4.64, "band_gap_eV": 0.0, "states_at_fermi_level_per_eV_per_atom": 0.96, "unenhanced_sommerfeld_coefficient_mJ_per_K2_per_mol_of_atoms": 2.27, "density_g_per_cm3": 8.18, "volume_Å3_per_atom": 11.53, "magnetic_order": "ferromagnetic", "kind_of_order_is_decided_in_this_method": true, "net_moment_μB_per_formula_unit": 6.35, "dimensions_of_bonding": 3, "is_polar": false, "nearest_neighbours_Å": {"Fe–Ni": 2.51}, "neighbours": {"Fe": "3 Ni at 2.51 Å and 9 Fe (6 at 2.54 and 3 at 2.59 Å) [cuboctahedron]", "Ni": "6 Fe at 2.51 Å and 6 Ni at 2.54 Å [cuboctahedron]"}, "lowest_mixture_of_other_formulas": [{"formula": "FeNi", "space_group": "P4/mmm", "share_of_atoms": 0.571, "formation_energy_eV_per_atom": -0.105, "structure_is_from": "the Materials Project"}, {"formula": "Fe8Ni", "space_group": "I4/mmm", "share_of_atoms": 0.429, "formation_energy_eV_per_atom": -0.044, "structure_is_from": "Alexandria"}], "energy_above_that_mixture_meV_per_atom": 103}, "structure": {"cell": {"a": 2.538, "c": 6.198}, "sites": [["Fe", "2d", "1/3", "2/3", 0.3278], ["Ni", "1a", 0, 0, 0]], "relaxed_in": "r²SCAN", "before_relaxation": {"source": "a calculated one from the Materials Project", "space_group": "P-3m1", "cell": {"a": 2.518, "c": 6.267}, "sites": [["Fe", "2d", "1/3", "2/3", 0.3285], ["Ni", "1a", 0, 0, 0]]}}, "notes_on_the_results": {"notes": ["Another structure of this formula, one from Alexandria in space group Cmcm, lies 65 meV per atom below the crystal. That structure has a formation energy of −0.042 eV per atom and 11.6 Å³ per atom, and is listed with 6 atoms in its primitive cell. On its own mesh of k-points, that structure's gap is zero in r²SCAN."]}, "run_times": {"relaxation_and_ground_state": ["The learned potential PET-OMat, first guess at the structure, which DFT may not use (3 atoms): 9 s on 4 vCPUs (AMD EPYC).", "r²SCAN single point, 12 runs: from 4 s (3 atoms, 1,575 k-points, light settings) to 30 s (6 atoms, 1,452 k-points, spin-polarised) on 4 vCPUs, summing to 2.2 min.", "r²SCAN single point, 6 runs (spin-polarised, light settings): from 6 s (6 atoms, 896 k-points) to 19 s (12 atoms, 512 k-points) on 16 vCPUs, summing to 74 s.", "r²SCAN relaxation (3 atoms, 1,125 k-points, spin-polarised, 6 steps): 13 s on 4 vCPUs (Intel Xeon).", "r²SCAN relaxation, 3 runs (spin-polarised): from 7 s (6 atoms, 576 k-points, 7 steps) to 9 s (3 atoms, 6,561 k-points, 5 steps) on 16 vCPUs (AMD EPYC), summing to 23 s.", "r²SCAN single point with band energies (3 atoms, 6,561 k-points, bands at 639 k-points, spin-polarised): 11 s on 16 vCPUs (Intel Xeon).", "Together these used 39 vCPU-minutes."]}}